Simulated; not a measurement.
{"formula": "ZnS", "space_group": "P6_3mc", "property": "self-trapping of a carrier as a small polaron", "of": {"carrier": "hole"}, "method": {"name": "r²SCAN supercell at one k-point, searched from several distortions in PBEsol, with the carrier's self-interaction avoided by taking its energy from an orbital of the distorted, neutral cell and its forces from a run with a twentieth of it", "program": "VASP 6.6.1, with our DFT code for the permittivities", "known_error": "In 34 cases in oxides and halides, of which only three were free holes, it agreed with measurement on whether a carrier traps itself."}, "notes": ["A starting distortion around a single atom was calculated for S and Zn. The valence-band top is mixed with Zn's 3d levels, which r²SCAN puts too high. That favours a free hole, so a hole that would trap itself may have been missed.", "The remaining notes are on the crystal's structure and ground state.", "The gap in r²SCAN is typically 20 to 30% too narrow, by our tests."], "caution": "Some of these results are doubtful; see the notes after them.", "values": {"trapping_energy_eV": 0.0}, "structure": {"cell": {"a": 3.809, "c": 12.466}, "sites": [["Zn", "2a", 0, 0, 0], ["Zn", "2b", "1/3", "2/3", 0.2499], ["S", "2a", 0, 0, 0.1871], ["S", "2b", "1/3", "2/3", 0.4375]], "relaxed_in": "r²SCAN", "starting_structure": "a measured one from the Crystallography Open Database"}, "ground_state": {"method": "r²SCAN", "program": "our DFT code", "energy_above_hull_meV_per_atom": 0, "magnetic_order": "none"}, "notes_on_the_results": {"notes": ["The supercell has 56 atoms, and its images lie 10.1 Å apart. In that cell, at one mean-value k-point, away from Γ, VASP relaxed five starting distortions with PBEsol, in which none bound the hole, and then the likeliest of them with r²SCAN. In r²SCAN, at that k-point, the undistorted cell's highest filled orbital is 72% on S and 28% on Zn, counting only what lies within spheres about the atoms.", "No self-trapped hole was found. From the likeliest starting structure it spread too far to count as localised in both functionals, even when the forces that it exerts on the atoms were artificially increased. So the trapping energy is given as 0. A large polaron, wider than the cell, isn't ruled out.", "Another form of this crystal is 1 meV per atom lower, so this one may be unstable to a distortion that this supercell can't hold."]}, "run_times": {"this_property": ["Our DFT code, r²SCAN single point (8 atoms, 72 k-points): 7 s on 4 vCPUs (AMD EPYC).", "Our DFT code, r²SCAN DFPT Γ-point phonons, permittivity and Born charges with their ground state (8 atoms, 147 k-points, further k-points of its own for the field's response): 23 s on 16 vCPUs (AMD EPYC).", "pydefect, finite-size charge corrections: 2 s on 4 vCPUs (AMD EPYC)."]}}